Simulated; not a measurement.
{"material": "amorphous Co₇₆B₂₄", "nominal_atomic_percent": {"B": 24.0, "Co": 76.0}, "how_its_cells_were_made": "The learned potential PET-OMat-S 1.0 cooled 4 melts of about 100 atoms (starting temperature 2500 to 2600 K) at 69 to 73 K/ps, with its pressure corrected to DFT's, to 45% of their starting temperature, and then to 300 K in a few ps. VASP, in r²SCAN at one k-point, with collinear spin from a ferromagnetic start, then relaxed each glass's atoms and volume at 0 K. So fast a quench leaves more disorder than a real glass has, and the composition may really crystallise or unmix.", "cell": "Number 2 of 4. One cell's values scatter about the glass's.", "atoms_in_the_cell": {"B": 24, "Co": 76}, "structure": {"method": "A learned potential's quench, relaxed in r²SCAN by VASP.", "cubic_cell_side_angstrom": 9.823, "positions_angstrom": {"B": [[8.08, 1.19, 5.32], [3.38, 1.26, 3.47], [2.65, 0.0, 7.5], [5.4, 3.99, 8.94], [0.98, 9.33, 0.06], [4.95, 9.44, 0.89], [5.94, 6.44, 0.54], [6.4, 3.85, 2.57], [2.68, 6.91, 6.33], [7.09, 4.68, 4.02], [5.96, 7.7, 3.18], [1.4, 5.04, 3.71], [4.91, 6.47, 3.99], [8.55, 4.32, 6.6], [7.61, 3.05, 1.55], [9.68, 8.3, 6.3], [5.58, 1.17, 0.14], [1.31, 3.7, 4.93], [9.62, 0.35, 6.07], [4.51, 4.01, 2.22], [1.4, 2.89, 9.07], [8.76, 7.63, 7.85], [8.93, 5.69, 0.55], [9.71, 6.21, 3.43]], "Co": [[9.48, 3.14, 8.07], [4.68, 9.48, 2.99], [8.81, 5.53, 8.33], [9.5, 2.61, 5.67], [8.14, 1.2, 7.44], [7.63, 1.99, 9.64], [5.62, 3.02, 0.83], [5.69, 2.04, 8.19], [4.19, 7.41, 1.97], [5.21, 2.27, 3.13], [8.53, 9.3, 0.4], [1.25, 4.93, 9.06], [0.08, 9.23, 8.08], [9.68, 8.26, 4.16], [2.13, 9.45, 3.6], [0.96, 6.95, 7.5], [1.11, 1.39, 7.25], [0.36, 9.23, 1.99], [7.62, 6.76, 4.04], [4.4, 5.17, 0.5], [9.47, 3.57, 0.63], [6.64, 9.5, 8.95], [5.79, 5.83, 8.25], [7.76, 2.62, 3.69], [5.13, 4.45, 4.34], [4.09, 8.3, 7.0], [0.36, 3.22, 3.1], [6.82, 5.24, 5.99], [1.1, 6.61, 5.07], [4.68, 7.64, 9.36], [6.43, 8.21, 1.39], [1.59, 1.46, 2.06], [2.93, 5.01, 5.3], [2.89, 3.25, 3.46], [6.6, 0.87, 1.82], [8.68, 6.62, 6.11], [0.8, 5.36, 1.73], [1.71, 8.94, 6.01], [4.31, 2.4, 5.22], [2.37, 8.29, 8.73], [7.15, 4.8, 0.28], [4.74, 3.99, 6.92], [2.3, 1.07, 9.37], [3.26, 5.77, 7.97], [3.85, 0.08, 5.25], [0.26, 7.35, 9.79], [4.3, 0.09, 8.84], [6.59, 7.76, 7.25], [3.49, 3.24, 9.01], [0.05, 1.34, 9.58], [3.88, 1.46, 1.37], [5.66, 8.25, 5.04], [7.66, 9.12, 3.24], [2.25, 3.44, 6.99], [4.77, 6.28, 6.08], [8.75, 7.26, 1.96], [7.88, 9.01, 5.69], [5.83, 0.26, 6.72], [3.63, 1.64, 7.2], [2.77, 9.12, 1.17], [9.64, 0.8, 3.99], [1.86, 1.65, 4.96], [7.56, 7.19, 9.43], [8.89, 1.44, 1.88], [5.97, 5.79, 2.41], [6.28, 0.75, 4.49], [8.33, 4.83, 2.4], [6.71, 2.76, 5.85], [1.63, 7.34, 2.65], [3.26, 5.51, 2.82], [2.52, 6.54, 0.48], [0.63, 4.88, 6.58], [9.03, 4.72, 4.67], [2.31, 3.61, 1.16], [7.17, 3.77, 7.94], [3.31, 7.58, 4.48]]}}, "density": {"method": "The volume that VASP's r²SCAN gave after the learned potential's quench.", "known_error": "Against 31 measured amorphous metals it was 3% high on average, and its root-mean-square error in a change was 9%.", "g_per_cm3": 8.3}}